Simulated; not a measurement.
{"series": "Core levels after adsorption of compounds of Hf on α-cristobalite SiO₂(101) with 2.4 OSiMe₃ and 2.4 OH per nm²", "what_changes": "the ligands", "about": "These values are gathered from the members' own records, and the series may have further members that aren't given here. A pair of members is compared in the methods that have both. The methods disagree on it if two put it in opposite orders, each by more than any stated margin, and it's otherwise too close to tell if one is within that margin. Signs are counted likewise. A percentage is null where the mean size is within the margin. Agreement between methods doesn't show that they're right.", "quantities": [{"quantity": "Hf 4f7/2 binding energy from the clean face's vacuum level, in eV", "methods_and_checks": ["Plane-wave PAW DFT in VASP 6.6.1, as the difference of total energies with and without a core hole, corrected on a surface for the hole's periodic images. Each functional takes the same structure, which r²SCAN+rVV10 in our DFT code relaxed, mostly from a learned potential's proposal. Each element's binding energies are tied to one measured line, so the functionals' agreement on their size shows little, and it's their changes between members that test them. The runs have a frozen core, and on our test molecules r²SCAN's 2p shifts of Al, Si, P and S were on average 6 to 7% larger than all-electron PySCF's, by up to 0.6 eV, and some metals' were off by as large a share or more. A small shift whose initial- and final-state parts nearly cancel can be off by a larger one. A member with unlike atoms of an element gives the sort that its note names. Unless the quantity names an element, that atom can be of another element from one member to the next, as the one that binds comes first. Outside metals each face has its own zero, its vacuum level, so a change of binding energy between faces includes that of their potentials, and spectra wouldn't show it as it stands. Members can differ in their site and coverage, and their own records have the known errors."], "members": [{"member": "HfF4", "note": "4f7/2 of Hf in HfF4, bonded to 4 F, and to O of the surface; its sort is unchecked against measurements", "r²SCAN": 23.04, "HSE06": 23.1, "PBEsol": 22.6}, {"member": "HfCl4", "note": "4f7/2 of Hf in HfCl4, bonded to 4 Cl, and to O of the surface; its sort is unchecked against measurements", "r²SCAN": 22.75, "HSE06": 22.76, "PBEsol": 22.28}, {"member": "HfBr4", "note": "4f7/2 of Hf in HfBr4, bonded to 4 Br, and to O of the surface; its sort is unchecked against measurements", "r²SCAN": 22.46, "HSE06": 22.48, "PBEsol": 22.01}, {"member": "Hf(OMe)4", "note": "4f7/2 of Hf in Hf(OMe)4 (which has no bond to the surface), bonded to 4 O; its sort is unchecked against measurements", "r²SCAN": 21.16, "HSE06": 21.19, "PBEsol": 20.8}, {"member": "Hf(MeCp)2Me(OMe)", "note": "4f7/2 of Hf in Hf(MeCp)2Me(OMe) (which has no bond to the surface), bonded to O and 11 C; its sort is unchecked against measurements", "r²SCAN": 20.11, "HSE06": 19.98, "PBEsol": 19.86}, {"member": "HfCp(NMe2)3", "note": "4f7/2 of Hf in HfCp(NMe2)3 (which has no bond to the surface), bonded to 3 N and 5 C; its sort is unchecked against measurements", "r²SCAN": 19.74, "HSE06": 19.68, "PBEsol": 19.43}, {"member": "Hf(NEtMe)4", "note": "4f7/2 of Hf in Hf(NEtMe)4 (which has no bond to the surface), bonded to 4 N; its sort is unchecked against measurements", "r²SCAN": 19.54, "HSE06": 19.52, "PBEsol": 19.23}, {"member": "Hf(NEt2)4", "note": "4f7/2 of Hf in Hf(NEt2)4 (which has no bond to the surface), bonded to 4 N; its sort is unchecked against measurements", "r²SCAN": 19.45, "HSE06": 19.44, "PBEsol": 19.15}], "agreement": {"margin": 0.1, "all methods": {"on_each_member's_sign": {"agree": 8, "disagree": 0}, "on_each_pair's_order": {"agree": 27, "disagree": 0, "too_close_to_tell": 1}}, "HSE06 against r²SCAN": {"on_each_member's_sign": {"agree": 8, "disagree": 0}, "on_each_pair's_order": {"agree": 27, "disagree": 0, "too_close_to_tell": 1}, "mean_difference": -0.0125, "mean_absolute_difference_as_percent_of_the_mean_size": 0.2, "mean_absolute_difference_in_changes_between_members_as_percent_of_their_mean_size": 3.8}, "PBEsol against r²SCAN": {"on_each_member's_sign": {"agree": 8, "disagree": 0}, "on_each_pair's_order": {"agree": 27, "disagree": 0, "too_close_to_tell": 1}, "mean_difference": -0.361, "mean_absolute_difference_as_percent_of_the_mean_size": 1.7, "mean_absolute_difference_in_changes_between_members_as_percent_of_their_mean_size": 5.4}}}, {"quantity": "shift of the named atom's line from the free molecule's, in eV", "methods_and_checks": ["Plane-wave PAW DFT in VASP 6.6.1, as the difference of total energies with and without a core hole, corrected on a surface for the hole's periodic images. Each functional takes the same structure, which r²SCAN+rVV10 in our DFT code relaxed, mostly from a learned potential's proposal. Each element's binding energies are tied to one measured line, so the functionals' agreement on their size shows little, and it's their changes between members that test them. The runs have a frozen core, and on our test molecules r²SCAN's 2p shifts of Al, Si, P and S were on average 6 to 7% larger than all-electron PySCF's, by up to 0.6 eV, and some metals' were off by as large a share or more. A small shift whose initial- and final-state parts nearly cancel can be off by a larger one. A member with unlike atoms of an element gives the sort that its note names. Unless the quantity names an element, that atom can be of another element from one member to the next, as the one that binds comes first. Outside metals each face has its own zero, its vacuum level, so a change of binding energy between faces includes that of their potentials, and spectra wouldn't show it as it stands. Members can differ in their site and coverage, and their own records have the known errors."], "members": [{"member": "HfF4", "note": "4f7/2 of Hf in HfF4, bonded to 4 F, and to O of the surface; counted from free HfF4's Hf bonded to 4 F; its sort is unchecked against measurements", "r²SCAN": -2.17, "HSE06": -2.18, "PBEsol": -2.26}, {"member": "HfCl4", "note": "4f7/2 of Hf in HfCl4, bonded to 4 Cl, and to O of the surface; counted from free HfCl4's Hf bonded to 4 Cl; its sort is unchecked against measurements", "r²SCAN": -1.52, "HSE06": -1.51, "PBEsol": -1.61}, {"member": "HfBr4", "note": "4f7/2 of Hf in HfBr4, bonded to 4 Br, and to O of the surface; counted from free HfBr4's Hf bonded to 4 Br; its sort is unchecked against measurements", "r²SCAN": -1.42, "HSE06": -1.4, "PBEsol": -1.49}, {"member": "Hf(OMe)4", "note": "4f7/2 of Hf in Hf(OMe)4 (which has no bond to the surface), bonded to 4 O; counted from free Hf(OMe)4's Hf bonded to 4 O; its sort is unchecked against measurements", "r²SCAN": -0.37, "HSE06": -0.36, "PBEsol": -0.4}, {"member": "Hf(MeCp)2Me(OMe)", "note": "4f7/2 of Hf in Hf(MeCp)2Me(OMe) (which has no bond to the surface), bonded to O and 11 C; counted from free Hf(MeCp)2Me(OMe)'s Hf bonded to O and 11 C; its sort is unchecked against measurements", "r²SCAN": -0.72, "HSE06": -0.71, "PBEsol": -0.76}, {"member": "HfCp(NMe2)3", "note": "4f7/2 of Hf in HfCp(NMe2)3 (which has no bond to the surface), bonded to 3 N and 5 C; counted from free HfCp(NMe2)3's Hf bonded to 3 N and 5 C; its sort is unchecked against measurements", "r²SCAN": -0.7, "HSE06": -0.71, "PBEsol": -0.74}, {"member": "Hf(NEtMe)4", "note": "4f7/2 of Hf in Hf(NEtMe)4 (which has no bond to the surface), bonded to 4 N; counted from free Hf(NEtMe)4's Hf bonded to 4 N; its sort is unchecked against measurements", "r²SCAN": -0.6, "HSE06": -0.6, "PBEsol": -0.63}, {"member": "Hf(NEt2)4", "note": "4f7/2 of Hf in Hf(NEt2)4 (which has no bond to the surface), bonded to 4 N; counted from free Hf(NEt2)4's Hf bonded to 4 N; its sort is unchecked against measurements", "r²SCAN": -0.6, "HSE06": -0.61, "PBEsol": -0.63}], "agreement": {"margin": 0.1, "all methods": {"on_each_member's_sign": {"agree": 8, "disagree": 0}, "on_each_pair's_order": {"agree": 22, "disagree": 0, "too_close_to_tell": 6}}, "HSE06 against r²SCAN": {"on_each_member's_sign": {"agree": 8, "disagree": 0}, "on_each_pair's_order": {"agree": 22, "disagree": 0, "too_close_to_tell": 6}, "mean_difference": 0.0025, "mean_absolute_difference_as_percent_of_the_mean_size": 1.0, "mean_absolute_difference_in_changes_between_members_as_percent_of_their_mean_size": 1.9}, "PBEsol against r²SCAN": {"on_each_member's_sign": {"agree": 8, "disagree": 0}, "on_each_pair's_order": {"agree": 23, "disagree": 0, "too_close_to_tell": 5}, "mean_difference": -0.0525, "mean_absolute_difference_as_percent_of_the_mean_size": 5.2, "mean_absolute_difference_in_changes_between_members_as_percent_of_their_mean_size": 4.3}}}, {"quantity": "shift from the substrate's own line, of a surface atom that the species has changed, in eV", "methods_and_checks": ["Plane-wave PAW DFT in VASP 6.6.1, as the difference of total energies with and without a core hole, corrected on a surface for the hole's periodic images. Each functional takes the same structure, which r²SCAN+rVV10 in our DFT code relaxed, mostly from a learned potential's proposal. Each element's binding energies are tied to one measured line, so the functionals' agreement on their size shows little, and it's their changes between members that test them. The runs have a frozen core, and on our test molecules r²SCAN's 2p shifts of Al, Si, P and S were on average 6 to 7% larger than all-electron PySCF's, by up to 0.6 eV, and some metals' were off by as large a share or more. A small shift whose initial- and final-state parts nearly cancel can be off by a larger one. A member with unlike atoms of an element gives the sort that its note names. Unless the quantity names an element, that atom can be of another element from one member to the next, as the one that binds comes first. Outside metals each face has its own zero, its vacuum level, so a change of binding energy between faces includes that of their potentials, and spectra wouldn't show it as it stands. Members can differ in their site and coverage, and their own records have the known errors."], "members": [{"member": "HfF4", "note": "1s of surface O bonded to H and Si, and to Hf of the species; its sort is unchecked against measurements", "r²SCAN": 1.81, "HSE06": 1.85, "PBEsol": 1.72}, {"member": "HfCl4", "note": "1s of surface O bonded to H and Si, and to Hf of the species; its sort is unchecked against measurements", "r²SCAN": 1.64, "HSE06": 1.67, "PBEsol": 1.52}, {"member": "HfBr4", "note": "1s of surface O bonded to H and Si, and to Hf of the species; its sort is unchecked against measurements", "r²SCAN": 1.54, "HSE06": 1.57, "PBEsol": 1.41}], "agreement": {"margin": 0.1, "all methods": {"on_each_member's_sign": {"agree": 3, "disagree": 0}, "on_each_pair's_order": {"agree": 2, "disagree": 0, "too_close_to_tell": 1}}, "HSE06 against r²SCAN": {"on_each_member's_sign": {"agree": 3, "disagree": 0}, "on_each_pair's_order": {"agree": 2, "disagree": 0, "too_close_to_tell": 1}, "mean_difference": 0.0333, "mean_absolute_difference_as_percent_of_the_mean_size": 2.0, "mean_absolute_difference_in_changes_between_members_as_percent_of_their_mean_size": 3.7}, "PBEsol against r²SCAN": {"on_each_member's_sign": {"agree": 3, "disagree": 0}, "on_each_pair's_order": {"agree": 2, "disagree": 0, "too_close_to_tell": 1}, "mean_difference": -0.113, "mean_absolute_difference_as_percent_of_the_mean_size": 6.8, "mean_absolute_difference_in_changes_between_members_as_percent_of_their_mean_size": 14.8}}}, {"quantity": "O 1s binding energy from the clean face's vacuum level, in eV", "methods_and_checks": ["Plane-wave PAW DFT in VASP 6.6.1, as the difference of total energies with and without a core hole, corrected on a surface for the hole's periodic images. Each functional takes the same structure, which r²SCAN+rVV10 in our DFT code relaxed, mostly from a learned potential's proposal. Each element's binding energies are tied to one measured line, so the functionals' agreement on their size shows little, and it's their changes between members that test them. The runs have a frozen core, and on our test molecules r²SCAN's 2p shifts of Al, Si, P and S were on average 6 to 7% larger than all-electron PySCF's, by up to 0.6 eV, and some metals' were off by as large a share or more. A small shift whose initial- and final-state parts nearly cancel can be off by a larger one. A member with unlike atoms of an element gives the sort that its note names. Unless the quantity names an element, that atom can be of another element from one member to the next, as the one that binds comes first. Outside metals each face has its own zero, its vacuum level, so a change of binding energy between faces includes that of their potentials, and spectra wouldn't show it as it stands. Members can differ in their site and coverage, and their own records have the known errors."], "members": [{"member": "Hf(OMe)4", "note": "1s of O in Hf(OMe)4 (which has no bond to the surface), bonded to C and Hf; its sort is unchecked against measurements", "r²SCAN": 536.44, "HSE06": 536.43, "PBEsol": 536.52}, {"member": "Hf(MeCp)2Me(OMe)", "note": "1s of O in Hf(MeCp)2Me(OMe) (which has no bond to the surface), bonded to C and Hf; its sort is unchecked against measurements", "r²SCAN": 535.47, "HSE06": 535.38, "PBEsol": 535.61}], "agreement": {"margin": 0.1, "all methods": {"on_each_member's_sign": {"agree": 2, "disagree": 0}, "on_each_pair's_order": {"agree": 1, "disagree": 0}}, "HSE06 against r²SCAN": {"on_each_member's_sign": {"agree": 2, "disagree": 0}, "on_each_pair's_order": {"agree": 1, "disagree": 0}, "mean_difference": -0.05, "mean_absolute_difference_as_percent_of_the_mean_size": 0.0, "mean_absolute_difference_in_changes_between_members_as_percent_of_their_mean_size": 8.2}, "PBEsol against r²SCAN": {"on_each_member's_sign": {"agree": 2, "disagree": 0}, "on_each_pair's_order": {"agree": 1, "disagree": 0}, "mean_difference": 0.11, "mean_absolute_difference_as_percent_of_the_mean_size": 0.0, "mean_absolute_difference_in_changes_between_members_as_percent_of_their_mean_size": 6.2}}}, {"quantity": "C 1s binding energy from the clean face's vacuum level, in eV", "methods_and_checks": ["Plane-wave PAW DFT in VASP 6.6.1, as the difference of total energies with and without a core hole, corrected on a surface for the hole's periodic images. Each functional takes the same structure, which r²SCAN+rVV10 in our DFT code relaxed, mostly from a learned potential's proposal. Each element's binding energies are tied to one measured line, so the functionals' agreement on their size shows little, and it's their changes between members that test them. The runs have a frozen core, and on our test molecules r²SCAN's 2p shifts of Al, Si, P and S were on average 6 to 7% larger than all-electron PySCF's, by up to 0.6 eV, and some metals' were off by as large a share or more. A small shift whose initial- and final-state parts nearly cancel can be off by a larger one. A member with unlike atoms of an element gives the sort that its note names. Unless the quantity names an element, that atom can be of another element from one member to the next, as the one that binds comes first. Outside metals each face has its own zero, its vacuum level, so a change of binding energy between faces includes that of their potentials, and spectra wouldn't show it as it stands. Members can differ in their site and coverage, and their own records have the known errors."], "members": [{"member": "Hf(OMe)4", "note": "1s of C in Hf(OMe)4 (which has no bond to the surface), bonded to 3 H and O; the mean of 1 at 290.60 and 3 at 291.53 in r²SCAN; its sort is unchecked against measurements", "r²SCAN": 291.3, "HSE06": 291.33, "PBEsol": 291.21}, {"member": "Hf(MeCp)2Me(OMe)", "note": "1s of C in Hf(MeCp)2Me(OMe) (which has no bond to the surface), bonded to 3 H and O; its sort is unchecked against measurements", "r²SCAN": 290.38, "HSE06": 290.37, "PBEsol": 290.31}, {"member": "HfCp(NMe2)3", "note": "1s of C in HfCp(NMe2)3 (which has no bond to the surface), bonded to 3 H and N; its sort is unchecked against measurements", "r²SCAN": 290.01, "HSE06": 290.03, "PBEsol": 289.97}, {"member": "Hf(NEtMe)4", "note": "1s of C in Hf(NEtMe)4 (which has no bond to the surface), bonded to 3 H and N; its sort is unchecked against measurements", "r²SCAN": 290.04, "HSE06": 290.07, "PBEsol": 289.99}, {"member": "Hf(NEt2)4", "note": "1s of C in Hf(NEt2)4 (which has no bond to the surface), bonded to 2 H, N and C; its sort is unchecked against measurements", "r²SCAN": 290.0, "HSE06": 290.04, "PBEsol": 289.97}], "agreement": {"margin": 0.1, "all methods": {"on_each_member's_sign": {"agree": 5, "disagree": 0}, "on_each_pair's_order": {"agree": 7, "disagree": 0, "too_close_to_tell": 3}}, "HSE06 against r²SCAN": {"on_each_member's_sign": {"agree": 5, "disagree": 0}, "on_each_pair's_order": {"agree": 7, "disagree": 0, "too_close_to_tell": 3}, "mean_difference": 0.022, "mean_absolute_difference_as_percent_of_the_mean_size": 0.0, "mean_absolute_difference_in_changes_between_members_as_percent_of_their_mean_size": 3.7}, "PBEsol against r²SCAN": {"on_each_member's_sign": {"agree": 5, "disagree": 0}, "on_each_pair's_order": {"agree": 7, "disagree": 0, "too_close_to_tell": 3}, "mean_difference": -0.056, "mean_absolute_difference_as_percent_of_the_mean_size": 0.0, "mean_absolute_difference_in_changes_between_members_as_percent_of_their_mean_size": 5.1}}}, {"quantity": "N 1s binding energy from the clean face's vacuum level, in eV", "methods_and_checks": ["Plane-wave PAW DFT in VASP 6.6.1, as the difference of total energies with and without a core hole, corrected on a surface for the hole's periodic images. Each functional takes the same structure, which r²SCAN+rVV10 in our DFT code relaxed, mostly from a learned potential's proposal. Each element's binding energies are tied to one measured line, so the functionals' agreement on their size shows little, and it's their changes between members that test them. The runs have a frozen core, and on our test molecules r²SCAN's 2p shifts of Al, Si, P and S were on average 6 to 7% larger than all-electron PySCF's, by up to 0.6 eV, and some metals' were off by as large a share or more. A small shift whose initial- and final-state parts nearly cancel can be off by a larger one. A member with unlike atoms of an element gives the sort that its note names. Unless the quantity names an element, that atom can be of another element from one member to the next, as the one that binds comes first. Outside metals each face has its own zero, its vacuum level, so a change of binding energy between faces includes that of their potentials, and spectra wouldn't show it as it stands. Members can differ in their site and coverage, and their own records have the known errors."], "members": [{"member": "HfCp(NMe2)3", "note": "1s of N in HfCp(NMe2)3 (which has no bond to the surface), bonded to 2 C and Hf; its sort is unchecked against measurements", "r²SCAN": 402.11, "HSE06": 402.13, "PBEsol": 402.27}, {"member": "Hf(NEtMe)4", "note": "1s of N in Hf(NEtMe)4 (which has no bond to the surface), bonded to 2 C and Hf; its sort is unchecked against measurements", "r²SCAN": 401.96, "HSE06": 402.0, "PBEsol": 402.11}, {"member": "Hf(NEt2)4", "note": "1s of N in Hf(NEt2)4 (which has no bond to the surface), bonded to 2 C and Hf; its sort is unchecked against measurements", "r²SCAN": 401.81, "HSE06": 401.85, "PBEsol": 401.95}], "agreement": {"margin": 0.1, "all methods": {"on_each_member's_sign": {"agree": 3, "disagree": 0}, "on_each_pair's_order": {"agree": 3, "disagree": 0}}, "HSE06 against r²SCAN": {"on_each_member's_sign": {"agree": 3, "disagree": 0}, "on_each_pair's_order": {"agree": 3, "disagree": 0}, "mean_difference": 0.0333, "mean_absolute_difference_as_percent_of_the_mean_size": 0.0, "mean_absolute_difference_in_changes_between_members_as_percent_of_their_mean_size": 6.7}, "PBEsol against r²SCAN": {"on_each_member's_sign": {"agree": 3, "disagree": 0}, "on_each_pair's_order": {"agree": 3, "disagree": 0}, "mean_difference": 0.15, "mean_absolute_difference_as_percent_of_the_mean_size": 0.0, "mean_absolute_difference_in_changes_between_members_as_percent_of_their_mean_size": 6.7}}}]}